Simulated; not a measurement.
{"formula": "Au2AgGa", "space_group": "P4/mmm", "property": "relaxed structure and formation energy", "method": {"name": "r²SCAN", "program": "dft", "known_error": "On alloys and other crystals with few anions or none in our tests, it missed measured formation enthalpies by 0.05 eV per atom and volumes by 1.5% on average. Its competing phases and elements may have used any of our builds. Put on one zero, their energies agreed within 0.13 meV per atom in nine of ten, but about one magnetic run in fifty ended in another state."}, "notes": ["A learned potential took the relaxation's first steps, and DFT finished it. No distortion of lower symmetry was looked for, except any that an order of spins or orbitals brings, so the crystal may be unstable against one.", "The values with spin–orbit coupling rest on a further run, with no atom moved. All the others leave it out.", "The hull is built from a list of measured and predicted phases of these elements, in the same method. Most of those were relaxed by a learned potential and then loosely by DFT, which in a few left the potential's cell as it was.", "In our tests the cohesive energies of 22 transition metals missed by 0.4 eV per atom on average, and a compound carries its elements' errors in proportion.", "The states at the Fermi level are averaged over about 0.1 eV.", "The formation energy is relative to fcc Au, fcc Ag and α-Ga.", "Our list of phases has no other structure of this formula, so none was compared."], "structure": {"cell": {"a": 3.142, "c": 6.915}, "sites": [["Au", "2g", 0, 0, 0.2702], ["Ag", "1c", 0.5, 0.5, 0], ["Ga", "1d", 0.5, 0.5, 0.5]], "relaxed_in": "r²SCAN", "before_relaxation": {"source": "a calculated one from the Alexandria database", "space_group": "P4/mmm", "cell": {"a": 3.201, "c": 6.924}, "sites": [["Au", "2g", 0, 0, 0.2681], ["Ag", "1c", 0.5, 0.5, 0], ["Ga", "1d", 0.5, 0.5, 0.5]]}}, "values": {"formation_energy_eV_per_atom": -0.062, "energy_above_hull_meV_per_atom": 87, "cohesive_energy_eV_per_atom": 3.2, "band_gap_eV": 0.0, "states_at_fermi_level_per_eV_per_atom": 0.3, "unenhanced_sommerfeld_coefficient_mJ_per_K2_per_mol_of_atoms": 0.71, "density_g_per_cm3": 13.9, "volume_Å3_per_atom": 17.07, "magnetic_order": "none", "formation_energy_with_spin_orbit_eV_per_atom": -0.062, "band_gap_with_spin_orbit_eV": 0.0, "states_at_fermi_level_with_spin_orbit_per_eV_per_atom": 0.3, "dimensions_of_bonding": 3, "is_polar": false, "nearest_neighbours_Å": {"Au–Ga": 2.73, "Au–Ag": 2.9}, "neighbours": {"Au": "4 Ga at 2.73 Å, 4 Ag at 2.90 Å and 5 Au (4 at 3.14 and 1 at 3.18 Å)", "Ag": "8 Au at 2.90 Å and 4 Ag at 3.14 Å", "Ga": "8 Au at 2.73 Å and 4 Ga at 3.14 Å"}, "shortest_distances_of_other_pairs_Å": {"Ag–Ga": 3.46}, "lowest_mixture_of_other_formulas": [{"formula": "AgAu", "space_group": "P4/mmm", "share_of_atoms": 0.5, "formation_energy_eV_per_atom": -0.079, "structure_is_by_analogy": true}, {"formula": "AuGa", "space_group": "Pnma", "share_of_atoms": 0.5, "formation_energy_eV_per_atom": -0.219, "structure_is_from": "the Materials Project"}], "energy_above_that_mixture_meV_per_atom": 87}, "notes_on_the_results": {"notes": ["No lower state came from starting with parallel spins."]}, "run_times": {"relaxation_and_ground_state": ["The learned potential PET-MAD, first guess at the structure, which DFT may not use (4 atoms): 11 s on 4 vCPUs (Intel Xeon).", "r²SCAN single point, 4 runs (4 atoms): from 7 s (486 k-points, spin-polarised, light settings) to 8 s (486 k-points, light settings) on 4 vCPUs (Intel Xeon), summing to 31 s.", "r²SCAN relaxation (4 atoms, 576 k-points, 9 steps): 22 s on 4 vCPUs (Intel Xeon).", "r²SCAN relaxation (4 atoms, 3,072 k-points, 9 steps): 10 s on 16 vCPUs (AMD EPYC).", "r²SCAN single point with band energies (4 atoms, 648 k-points, bands at 286 k-points): 9 s on 4 vCPUs (Intel Xeon).", "r²SCAN single point with density of states (4 atoms, 2,000 k-points): 15 s on 4 vCPUs (Intel Xeon).", "r²SCAN+SOC single point with density of states (4 atoms, 2,000 k-points): 10 s on 16 vCPUs (AMD EPYC).", "Together these used 11 vCPU-minutes."]}}